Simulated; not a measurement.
{"formula": "In3AsS3", "space_group": "Cm", "property": "surface energy and band edges", "of": {"face": "(2 0 -1)", "terminations": ["half a plane of In, with S at 1.14 Å beneath it as cut", "half a plane of In, with As at 0.13 Å beneath it as cut"]}, "method": {"name": "r²SCAN+rVV10 on a slab", "program": "dft"}, "notes": ["The cut leaves half of one plane on each side, and a face that ends in a whole plane can have very different values.", "The cut breaks 5.6 In–As (2.60 to 2.62 Å) and 2.8 In–S (2.40 to 2.53 Å) bonds per nm², for the two new faces together.", "The slab's two sides differ, so its energy and stress are their means, and any pair of numbers is in the order of the terminations.", "The slab is bare and stoichiometric. A learned potential (PET-OMat) chose its cut."], "caution": "Some of these results are doubtful; see the notes after them.", "structure": {"cell": {"a": 13.635, "b": 4.058, "c": 7.06, "beta": 101.59}, "sites": [["In", "2a", 0, 0, 0], ["In", "2a", 0.2192, 0, 0.7627], ["In", "2a", 0.4801, 0, 0.4857], ["As", "2a", 0.4142, 0, 0.8036], ["S", "2a", 0.1797, 0, 0.0798], ["S", "2a", 0.6669, 0, 0.5459], ["S", "2a", 0.917, 0, 0.2902]], "relaxed_in": "r²SCAN+rVV10", "starting_structure": "a calculated one, made by putting other elements into a structure from the Materials Project or the Crystallography Open Database and relaxing it with the learned potential PET-OMat", "slab": {"atoms": 56, "thickness_A": 21.5, "surface_cell": {"a": 4.06, "b": 17.55, "gamma": 90.0}}}, "values": {"mean_surface_energy_J_per_m2": null, "ionisation_energy_eV": null, "electron_affinity_eV": null}, "ground_state": {"method": "r²SCAN+rVV10", "program": "dft", "energy_above_hull_meV_per_atom": 73, "magnetic_order": "none"}, "notes_on_the_results": {"notes": ["As cut, the slab has an electric field inside, from a polar cut or from charge that passes between its sides, and it wasn't relaxed. Another termination of this face needn't have one. Such a field tilts a slab's levels, and makes its energy depend on its thickness. So its figures are unreliable, and none is given as a value.", "The remaining notes are on the crystal's structure and ground state.", "At its size, the gap in r²SCAN+rVV10 is typically 20 to 40% too narrow, by our tests, and can be under half the real one."], "on_the_method": {"known_error": "None applies, since it gives no value."}}, "run_times": {"this_property": ["The learned potential PET-OMat, first guess at the structure, which DFT may not use (7 atoms): 16 s on 4 vCPUs (Intel Xeon).", "The learned potential PET-OMat, screening and relaxations of candidate slabs, 3 runs (at most 128 atoms): from 50 s (1 face) to 6.5 min (15 faces) on 16 vCPUs (AMD EPYC), summing to 8.4 min.", "r²SCAN+rVV10 relaxation in a fixed cell, 2 runs (cell with vacuum): 5 s (42 atoms, 8 k-points, 6 steps) and 6 s (28 atoms, 12 k-points, 7 steps) on one H100 GPU.", "r²SCAN+rVV10 relaxation in a fixed cell, 3 runs (cell with vacuum): from 33 s (28 atoms, 36 k-points, 2 steps) to 76 s (63 atoms, 8 k-points, 9 steps) on 16 vCPUs (AMD EPYC), summing to 2.4 min.", "r²SCAN+rVV10 relaxation in a fixed cell (21 atoms, 18 k-points, cell with vacuum, 6 steps): 63 s on 4 vCPUs (AMD EPYC 9R45).", "r²SCAN+rVV10 single point, 6 runs: from 31 s (7 atoms, 204 k-points) to 3.4 min (42 atoms, 12 k-points, cell with vacuum) on 4 vCPUs, summing to 9.7 min.", "r²SCAN+rVV10 single point, 13 runs: from 8 s (14 atoms, 98 k-points) to 6.9 min (56 atoms, 56 k-points, cell with vacuum) on 16 vCPUs, summing to 20 min.", "r²SCAN+rVV10 single point with band energies, 2 runs (cell with vacuum): 2.3 min (28 atoms, 84 k-points, bands at 24 k-points) and 3.8 min (63 atoms, 12 k-points, bands at 17 k-points) on 16 vCPUs (Intel Xeon).", "r²SCAN+rVV10 single point with band energies, 2 runs (7 atoms, bands at 1 k-point): 12 s (80 k-points) and 14 s (96 k-points) on 4 vCPUs (Intel Xeon).", "HSE06 single point with band energies (7 atoms, 80 k-points, bands at 1 k-point): 10 s on 16 vCPUs (AMD EPYC).", "HSE06 single point (21 atoms, 15 k-points, cell with vacuum): 62 s on 16 vCPUs (AMD EPYC).", "Together these used 11 vCPU-hours and 11 s of an H100.", "These runs were for 4 cuts of its faces together."]}}